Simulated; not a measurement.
{"formula": "Sr3Al3Ge2SbO14", "space_group": "P321", "property": "second-order optical susceptibility", "method": {"name": "r²SCAN perturbation theory to third order, for the electrons at low frequency with the ions held", "program": "The DFT code, with our own scripts for the figures over directions", "known_error": "In our tests on 17 crystals with gaps over 1.5 eV in r²SCAN, a main entry was typically 15% from the one measured with infrared light and at worst 3 times it, in NaNO₂, and small entries were far rougher."}, "notes": ["The response has local fields but no excitons, and keeps r²SCAN's own gap, which is about 4.4 eV on its k-mesh, though a mesh can miss the band edges.", "d is half of χ⁽²⁾, in Voigt's notation with x along a and z along c. Symmetry, and Kleinman's at low frequency, gives the entries that aren't listed, and all change sign in the inverted crystal.", "A powder's d is Kurtz and Perry's root mean square over orientations, which ignores phase matching. The largest d is a size, without its sign.", "Miller's ratio is the powder's d over the cube of the mean linear susceptibility.", "The values leave out spin–orbit coupling.", "The remaining notes are on the crystal's structure and ground state.", "The gap in r²SCAN is typically 20 to 30% too narrow, by our tests."], "values": {"powder_d_pm_per_V": 0.79, "largest_d_with_pump_and_harmonic_polarised_alike_pm_per_V": 1.14, "light_polarised_for_that_d": "along a", "d_pm_per_V": {"d11": -1.14}, "refractive_indices_for_light_polarised": {"across c": 1.744, "along c": 1.755}, "miller_ratio_pm_per_V": 0.091}, "structure": {"cell": {"a": 8.311, "c": 5.051}, "sites": [["Sr", "3e", 0.4259, 0, 0], ["Al", "3f", 0.7512, 0, 0.5], ["Ge", "2d", "1/3", "2/3", 0.4771], ["Sb", "1a", 0, 0, 0], ["O", "2d", "1/3", "2/3", 0.8167], ["O", "6g", 0.0968, 0.2195, 0.7633], ["O", "6g", 0.1586, 0.6998, 0.334]], "relaxed_in": "r²SCAN", "starting_structure": "a calculated one from the Materials Cloud three-dimensional crystals database, as copied in the data set Massive Atomic Diversity"}, "ground_state": {"method": "r²SCAN", "program": "dft", "energy_above_hull_meV_per_atom": 0, "magnetic_order": "none"}, "run_times": {"this_property": ["r²SCAN DFPT Raman tensors and χ⁽²⁾ with their ground state (23 atoms, 12 k-points, 45-point k-mesh for the density and further k-points of its own for the field's response): 82 s on 16 vCPUs (AMD EPYC)."]}}